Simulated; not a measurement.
{"formula": "La3Zr7Ir4", "space_group": "C2/m", "property": "electric field gradients and quadrupole couplings", "method": {"name": "r²SCAN", "program": "dft", "known_error": "These runs use's own PAW data, which differ from the ground state's."}, "notes": ["The gradients are for atoms at rest. Vzz is the tensor's principal value of largest size. A coupling is the size of eQVzz/h, for the isotope's tabulated quadrupole moment Q (Stone, IAEA, INDC(NDS)-0833, 2021). A site's number counts its element's sites in the structure's order.", "Spin–orbit coupling is left out, which can move the gradients at and beside Ir. In our tests it moved some heavy elements' by next to nothing, and Bi's in Bi₂Se₃ by over half."], "values": {"sites": {"La1": {"Vzz_1e21_V_per_m2": -8.82, "asymmetry": 0.22, "isotope": "139La", "quadrupole_coupling_size_MHz": 43.9, "highest_NQR_line_MHz": 9.37}, "La2": {"Vzz_1e21_V_per_m2": 7.62, "asymmetry": 0.76, "isotope": "139La", "quadrupole_coupling_size_MHz": 37.9, "highest_NQR_line_MHz": 7.63}, "Zr1": {"Vzz_1e21_V_per_m2": -14.5, "asymmetry": 0.19, "isotope": "91Zr", "quadrupole_coupling_size_MHz": 61.6, "highest_NQR_line_MHz": 18.4}, "Zr2": {"Vzz_1e21_V_per_m2": 5.46, "asymmetry": 0.72, "isotope": "91Zr", "quadrupole_coupling_size_MHz": 23.2, "highest_NQR_line_MHz": 6.45}, "Zr3": {"Vzz_1e21_V_per_m2": -6.48, "asymmetry": 0.21, "isotope": "91Zr", "quadrupole_coupling_size_MHz": 27.6, "highest_NQR_line_MHz": 8.21}, "Zr4": {"Vzz_1e21_V_per_m2": 8.42, "asymmetry": 0.15, "isotope": "91Zr", "quadrupole_coupling_size_MHz": 35.8, "highest_NQR_line_MHz": 10.7}, "Ir1": {"Vzz_1e21_V_per_m2": 8.46, "asymmetry": 0.55, "Vzz_axis": "along a", "isotope": "191Ir", "quadrupole_coupling_size_MHz": 167, "highest_NQR_line_MHz": 87.6}, "Ir2": {"Vzz_1e21_V_per_m2": -16.4, "asymmetry": 0.06, "Vzz_axis": "towards a neighbouring Zr", "isotope": "191Ir", "quadrupole_coupling_size_MHz": 323, "highest_NQR_line_MHz": 162}}}, "structure": {"cell": {"a": 17.165, "b": 4.565, "c": 10.422, "beta": 126.64}, "sites": [["La", "2a", 0, 0, 0], ["La", "4i", 0.3092, 0, 0.3107], ["Zr", "2c", 0, 0, 0.5], ["Zr", "4i", 0.1627, 0, 0.425], ["Zr", "4i", 0.3057, 0, 0.9608], ["Zr", "4i", 0.4958, 0, 0.7078], ["Ir", "4i", 0.1151, 0, 0.8508], ["Ir", "4i", 0.3378, 0, 0.7113]], "relaxed_in": "r²SCAN", "starting_structure": "a calculated one from the Alexandria database"}, "ground_state": {"method": "r²SCAN", "program": "dft", "energy_above_hull_meV_per_atom": 83, "magnetic_order": "none"}, "notes_on_the_results": {"notes": ["By Löwdin's projections in the DFT code, Ir1's d orbitals hold 7.95 electrons, and dxy + dx²−y² − (dxz + dyz)/2 − dz² is −0.05, with z along the axis of Vzz; Ir2's d orbitals hold 8.02 electrons, and dxy + dx²−y² − (dxz + dyz)/2 − dz² is −0.03, with z along the axis of Vzz. These counts move charge from anions to cations, so they compare only between sites with like neighbours, and to about 0.03 electron. A positive imbalance makes Vzz more positive, but uneven p orbitals, which aren't counted, often outweigh it.", "The gradient at Ir1 and Ir2 is less sure than the known error says.", "At La1, La2, Zr1, Zr2, Zr3 and Zr4, a coarser mesh of k-points may change the gradient by up to a quarter, or by 0.04 × 10²¹ V/m² where it is small."]}, "run_times": {"this_property": ["r²SCAN single point with electric field gradients (14 atoms, 576 k-points): 71 s on 16 vCPUs (Intel Xeon).", "r²SCAN single point with electric field gradients on a coarser k-mesh as a check (14 atoms, 288 k-points): 2.9 min on 4 vCPUs (Intel Xeon).", "r²SCAN single point (14 atoms, 288 k-points): 48 s on 16 vCPUs (Intel Xeon).", "Together these used 43 vCPU-minutes."]}}